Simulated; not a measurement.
{"formula": "GaF3", "space_group": "Pm-3m", "property": "relaxed structure and formation energy", "method": {"name": "r²SCAN", "program": "dft", "known_error": "On oxides and halides in our tests, it missed measured formation enthalpies by 0.07 eV per atom and volumes by 1% on average. Its competing phases and elements may have used any of our builds. Put on one zero, their energies agreed within 0.13 meV per atom in nine of ten, but about one magnetic run in fifty ended in another state."}, "notes": ["The hull is built from a list of measured and predicted phases of these elements, in the same method. Most of those were relaxed by a learned potential and then loosely by DFT, which in a few left the potential's cell as it was.", "The formation energy is relative to α-Ga and F₂ molecules.", "The gap of a halide in r²SCAN is typically 25 to 35% too narrow, by our tests."], "structure": {"cell": {"a": 3.76}, "sites": [["Ga", "1a", 0, 0, 0], ["F", "3d", 0.5, 0, 0]], "relaxed_in": "r²SCAN", "before_relaxation": {"source": "a calculated one from the Open Quantum Materials Database", "space_group": "P321", "cell": {"a": 4.617, "c": 6.858}, "sites": [["Ga", "1a", 0, 0, 0], ["Ga", "2d", "1/3", "2/3", 0.3389], ["F", "3f", 0.6615, 0, 0.5], ["F", "6g", 0.0092, 0.3281, 0.1752]]}}, "values": {"formation_energy_eV_per_atom": -2.874, "energy_above_hull_meV_per_atom": 29, "cohesive_energy_eV_per_atom": 4.24, "band_gap_eV": 5.58, "gap_is_direct": false, "least_direct_gap_eV": 6.34, "density_g_per_cm3": 3.96, "volume_Å3_per_atom": 13.29, "magnetic_order": "none", "dimensions_of_bonding": 3, "is_polar": false, "nearest_neighbours_Å": {"Ga–F": 1.88}, "neighbours": {"Ga": "6 F at 1.88 Å [GaF₆ octahedron]", "F": "2 Ga at 1.88 Å (180° apart)"}, "shortest_distances_of_other_pairs_Å": {"Ga–Ga": 3.76}, "lowest_mixture_of_other_formulas": [{"formula": "GaF2", "space_group": "C2/c", "share_of_atoms": 0.75, "formation_energy_eV_per_atom": -2.484, "structure_is_from": "Alexandria"}, {"formula": "F2", "space_group": "C2/c", "share_of_atoms": 0.25, "formation_energy_eV_per_atom": -0.048, "structure_is_from": "the Materials Project"}], "energy_above_that_mixture_meV_per_atom": -998}, "measured": ["Measured on GaF3 (rhombohedral, R-3c): band gap 9.6 eV.", "Measured on GaF3 (R-3c): band gap 9.8 eV.", "Measured on GaF3 (R-3c): cohesive energy 4.35 eV per atom (heats of formation).", "Measured on GaF3 (trigonal, R-3c): density 4.47 g/cm³ (heated in F2 at 630 C).", "Measured on GaF3 (R-3c): density 4.47 g/cm³ (298 K).", "Measured on GaF3 (R-3c): formation enthalpy -1163 kJ/mol (298 K).", "Measured on GaF3 (hexagonal, R-3c): formation enthalpy -3.0134 eV/atom.", "Measured on GaF3 (R-3c): volume 11.77 Å³/atom (293 K, diffraction)."], "notes_on_the_results": {"notes": ["DFT reaches this structure both by itself and after a learned potential has taken the relaxation's first steps. No distortion of lower symmetry was looked for, except any that an order of spins or orbitals brings, so the crystal may be unstable against one.", "The crystal's relaxation began in space group P321 with 12 atoms in the primitive cell, and ended within 0.03 Å of the higher symmetry of space group Pm-3m.", "Through its 6 F, Ga shares corners with 6 Ga (Ga–F–Ga 180°).", "The crystal lies 29 meV per atom above another structure of this formula, a measured one (COD 8100893) in space group R-3c. That structure has a formation energy of −2.903 eV per atom and 11.5 Å³ per atom, and is listed with 8 atoms in its primitive cell. On its own mesh of k-points, that structure's gap is 6.2 eV in r²SCAN.", "No moments survive from a start with parallel spins.", "The band gap is indirect, from R to Γ. The least direct gap lies at Γ."]}, "run_times": {"relaxation_and_ground_state": ["The learned potential PET-MAD, first guess at the structure, which DFT may not use (12 atoms): 12 s on 4 vCPUs (AMD EPYC).", "r²SCAN single point, 4 runs: from 4 s (4 atoms, 686 k-points) to 10 s (12 atoms, 100 k-points, spin-polarised) on 4 vCPUs (Intel Xeon), summing to 29 s.", "r²SCAN relaxation, 4 runs: from 5 s (4 atoms, 256 k-points, 2 steps) to 23 s (12 atoms, 72 k-points, 7 steps) on 4 vCPUs (Intel Xeon), summing to 52 s.", "r²SCAN relaxation (12 atoms, 288 k-points, 2 steps): 6 s on 16 vCPUs (Intel Xeon).", "r²SCAN single point with band energies, 2 runs (4 atoms, 256 k-points): 4 s (bands at 72 k-points) and 4 s (bands at 16 k-points) on 4 vCPUs (Intel Xeon).", "Together these used 8.3 vCPU-minutes."]}}